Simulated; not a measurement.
{"formula": "Ce3Th2O9", "space_group": "Cm", "property": "magnetic ground state among collinear orders", "method": {"name": "r²SCAN+U (U = 1 eV on Ce)", "program": "dft", "known_error": "On oxides and halides of Ce and uranium we have tested it on only two measured magnets, which are too few to give its error."}, "notes": ["The moments are spins alone, and a site's is that within a sphere whose radius is about 0.4 of its atom's shortest bond.", "A label such as Ce1 counts that element's sites, in the structure's order.", "The polarisation is averaged over about 0.1 eV.", "The electrons with a U may settle in several states, and this is the lowest that a search found in this cell. The moment on Ce is the spin alone, without the orbital moment, which opposes the spin and is usually larger."], "caution": "Some of these results are doubtful; see the notes after them.", "structure": {"cell": {"a": 13.145, "b": 3.923, "c": 9.675, "beta": 119.54}, "sites": [["Ce", "2a", 0, 0, 0], ["Ce", "2a", 0.1716, 0, 0.779], ["Ce", "2a", 0.3843, 0, 0.5653], ["Th", "2a", 0.5953, 0, 0.3941], ["Th", "2a", 0.7941, 0, 0.1774], ["O", "2a", 0.0002, 0, 0.2475], ["O", "2a", 0.1925, 0, 0.0347], ["O", "2a", 0.2015, 0, 0.5549], ["O", "2a", 0.3916, 0, 0.3263], ["O", "2a", 0.5792, 0, 0.1153], ["O", "2a", 0.5808, 0, 0.6307], ["O", "2a", 0.7827, 0, 0.4146], ["O", "2a", 0.8029, 0, 0.9275], ["O", "2a", 0.9717, 0, 0.7439]], "relaxed_in": "r²SCAN+U (U = 1 eV on Ce)", "starting_structure": "a calculated one from the Alexandria database"}, "values": {"magnetic_order": "ferromagnetic", "kind_of_order_is_decided_in_this_method": false, "net_moment_μB_per_formula_unit": 2.0, "magnetisation_T": 0.11, "site_moments_μB": {"Ce1": 0.49, "Ce2": 0.72, "Ce3": 0.65}, "spin_polarisation_at_fermi_level_percent": 100, "whole_band_gap_of_the_insulating_spin_eV": 3.67, "with_spin_orbit": {"sizes_of_spin_moments_μB": {"Ce": {"from": 0.48, "to": 0.71}}, "net_spin_moment_μB_per_formula_unit": 1.97}, "without_it_on_the_same_k_points": {"sizes_of_spin_moments_μB": {"Ce": {"from": 0.49, "to": 0.72}}, "net_spin_moment_μB_per_formula_unit": 2.0}, "list_of_orders": [{"order": "spins opposed in all of the Ce1–Ce2 pairs at 3.80 Å, none of the Ce2–Ce3 pairs at 3.83 Å and none at 4.22 Å", "energy_meV_per_magnetic_atom": -2.3}, {"order": "spins opposed in none of the Ce1–Ce2 pairs at 3.80 Å, all of the Ce2–Ce3 pairs at 3.83 Å and all at 4.22 Å", "energy_meV_per_magnetic_atom": -0.1}, {"order": "parallel spins", "energy_meV_per_magnetic_atom": 0}]}, "ground_state": {"method": "r²SCAN+U", "program": "dft", "energy_above_hull_meV_per_atom": 19}, "notes_on_the_results": {"notes": ["The values with spin–orbit coupling rest on a further run, with no atom moved and the spins started along c. All the others leave it out. A first run with the coupling lost most or all of the spin moments, or their order, so the values with it are from a repeat, which started from larger moments and ended lower in energy. A small change in Ce's spin doesn't show that the coupling matters little.", "By their coarse meshes of k-points, the list's energies can be several meV off.", "One compound that might be among its lowest competing phases, Ce₁₆O₂₇ (from the Materials Project, space group P1, with 86 atoms in its primitive cell), went uncalculated, so the energy above the hull may be too low.", "Learned potentials relaxed some other structures of this formula and put them higher, and DFT didn't calculate them, so one may still be lower.", "The magnetic order is undecided, since the lowest states are too close to rank with confidence. One of them has a net moment of 0.5 μB per formula unit, and the values are for another.", "This is the lowest state found from 25 collinear starts. The list's distances and energies, per Ce, are from rougher runs with fewer k-points, on the structure relaxed from parallel spins. With the two compared states relaxed and with the full k-points, the best other state lies 2.0 meV per Ce higher. The list leaves out further states, from +0.3 up.", "It is a half-metal, with its gap in the minority spin.", "The crystal comes out as a metal with its U, which suits insulators: a U favours moments, and an order of charges or orbitals that would open a gap can be missed."]}}